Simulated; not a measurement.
{"formula": "CaFeO3", "space_group": "Pnma", "property": "vacancy", "of": {"defect": "O vacancy", "site": ["O", "8d", 0.2129, 0.5365, 0.7128], "charge": 0}, "method": {"name": "r²SCAN+U (U = 2.5 eV on Fe) supercell, relaxed in a fixed cell", "program": "dft", "known_error": ""}, "notes": ["It is in a ferromagnetic supercell of 80 atoms that repeats every 10.6 Å.", "The crystal is a metal, so the vacancy's electrons weren't started on chosen atoms, where a U might hold them.", "With a U, the energy of elemental O has a shift that is fitted to measured formation enthalpies.", "In the compound the chemical potential of O is at most its element's, and wherever it is lower, the vacancy costs less by as much.", "An element's sites are numbered in the order in which the structure lists them.", "The remaining notes are on the crystal's structure and ground state.", "The measured crystal that matches it was made under high pressure, and may be only metastable at normal pressure.", "r²SCAN+U can choose the wrong magnetic order, or give one to a crystal that really has none."], "caution": "The crystal's structure or ground state is in some doubt; see the notes after the results.", "structure": {"cell": {"a": 5.363, "b": 7.522, "c": 5.313}, "sites": [["Ca", "4c", 0.0399, 0.25, 0.4922], ["Fe", "4a", 0, 0, 0], ["O", "4c", 0.4864, 0.25, 0.5696], ["O", "8d", 0.2129, 0.5365, 0.7128]], "relaxed_in": "r²SCAN+U (U = 2.5 eV on Fe)", "starting_structure": "a measured one from the Crystallography Open Database"}, "values": {"formation_energy_with_its_atom_put_in_its_element_eV": 1.02, "the_same_with_no_atom_moved_eV": 2.53, "element_as": "O₂'s fitted energy", "change_of_net_moment_muB": 2.0}, "ground_state": {"method": "r²SCAN+U", "program": "dft", "energy_above_hull_meV_per_atom": 0, "magnetic_order": "ferromagnetic"}, "notes_on_the_results": {"notes": ["Of the sites that DFT relaxed, the cheapest is O2.", "Relaxing moves the nearest atoms: 2 Fe by 0.14 Å outwards.", "A learned potential (PET-OMat) gave DFT its first guesses, and found no other low minimum by pushing the atoms around this vacancy. Also relaxed: O1, 0.01 eV higher (its largest move is Ca's 0.15 Å).", "The remaining notes are on the crystal's structure and ground state.", "The crystal comes out as a metal with its U, which suits insulators: a U favours moments, and an order of charges or orbitals that would open a gap can be missed."]}, "run_times": {"this_property": ["The learned potential PET-OMat, relaxations of a supercell with a vacancy (79 atoms, 2 defect positions): 52 s on 16 vCPUs (AMD EPYC).", "r²SCAN+U relaxation in a fixed cell, 3 runs (16 k-points, spin-polarised): from 94 s (79 atoms, 6 steps) to 2.3 min (80 atoms, 5 steps) on 16 vCPUs (AMD EPYC), summing to 6.0 min.", "r²SCAN+U single point, 5 runs (spin-polarised): from 46 s (20 atoms, 768 k-points) to 14 min (79 atoms, 192 k-points) on 16 vCPUs (AMD EPYC), summing to 27 min.", "r²SCAN+U single point (20 atoms, 64 k-points, spin-polarised): 29 s on 4 vCPUs (AMD EPYC).", "Together these used 9.0 vCPU-hours.", "Its runs, timed or not, include those on the perfect crystal, but not any shared ones behind its element's energy."]}}